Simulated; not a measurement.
{"formula": "Cu2NiS3", "space_group": "Cc", "property": "Bader charges", "method": {"name": "r²SCAN, with Bader's analysis of the density", "program": "our DFT code", "known_error": "In our tests on over 100 crystals, our DFT code's and VASP's mean charges of an element differed by 0.01 e in the median, and by about 0.3 e at most, in perchlorates, where our DFT code's match a calculation with all the electrons."}, "notes": ["A Bader charge is not an oxidation state: in a salt it's usually smaller, and in an alloy it also counts how the atoms share the space.", "Our own script averages the atoms' charges, and gives any maximum of the density on a bond between two like atoms of a non-metal or metalloid to those atoms.", "Electrons between the atoms, as in an electride, count as an atom's unless the density has a maximum there.", "The remaining notes are on the crystal's structure and ground state.", "Without a U, r²SCAN can turn an insulating sulfide or selenide with moments into a metal, as r²SCAN did GaV₄S₈ in our tests, though most such metals had no gap in HSE06 either.", "r²SCAN can give a metal moments that are too large, or that the real one lacks, and can choose the wrong order."], "caution": "The crystal's structure or ground state is in some doubt; see the notes after the results.", "structure": {"cell": {"a": 6.277, "b": 10.928, "c": 6.276, "beta": 109.17}, "sites": [["Cu", "4a", 0, 0.0838, 0], ["Cu", "4a", 0.0014, 0.2503, 0.501], ["Ni", "4a", -0.0001, 0.4163, 0.004], ["S", "4a", 0.1203, 0.4219, 0.3719], ["S", "4a", 0.1226, 0.2548, 0.88], ["S", "4a", 0.1331, 0.0838, 0.3788]], "relaxed_in": "r²SCAN", "starting_structure": "a calculated one from the Alexandria database"}, "values": {"mean_charges_e": {"Cu": 0.64, "Ni": 0.7, "S": -0.66}, "mean_basin_volumes_Å3": {"Cu": 12.6, "Ni": 11.9, "S": 21.5}}, "ground_state": {"method": "r²SCAN", "program": "our DFT code", "energy_above_hull_meV_per_atom": 22, "magnetic_order": "antiferromagnetic"}, "notes_on_the_results": {"notes": ["The remaining notes are on the crystal's structure and ground state.", "In its magnetic order, a distortion shifts atoms by up to 0.01 Å, which is averaged out in the structure that is given."]}, "run_times": {"this_property": ["Our DFT code, r²SCAN single point with Bader charges (24 atoms, 256 k-points, spin-polarised): 6.8 min on 16 vCPUs (AMD EPYC)."]}}